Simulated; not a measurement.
{"formula": "CsCuUSe3", "space_group": "Cmcm", "property": "lattice thermal conductivity", "of": {"temperature_K": 300}, "method": {"name": "the phonons' Boltzmann equation with three-phonon, four-phonon and isotope scattering but none by spins, and wave-like tunnelling between branches, on forces from r²SCAN+rVV10", "program": "The DFT code, phono3py 4.13 and FourPhonon 1.3, with our own scripts for the force constants", "known_error": "Our test against measurement left out runs that failed such a check."}, "notes": ["The forces are those of the ferromagnetic state that was calculated, at 0 K. Heat that the spins carry is left out, and so is their scattering of phonons. That scattering would lower the lattice's part, above all where the spins are disordered. In our test at 300 K, MnF₂, MnO and MnTe, and NiO and Fe₂O₃ with a U, came out at 0.7 to 1.4 times their measured conductivities, but Cr₂O₃ at 3.4 times.", "An element's sites are numbered in the order in which the structure lists them.", "Wavevectors q are in the reciprocal axes of the conventional cell.", "The vibrations are calculated without spin–orbit coupling, which can shift them with such heavy atoms.", "The remaining notes are on the crystal's structure and ground state.", "A partly filled 5f shell has several states in r²SCAN, and a calculation can end in one that is up to 0.1 eV per atom above the lowest, with another gap and another ranking of the magnetic orders.", "The ground state's moments on uranium are the spins alone, without the orbital moments that spin–orbit coupling brings. The real moments on uranium, and their order, may be quite different, or they may vanish.", "r²SCAN puts the filled 5f levels of uranium too high and the empty ones too low, so the real gap may be much wider than r²SCAN's.", "With spin–orbit coupling a gap in r²SCAN+rVV10 is usually too narrow, so it needn't be nearer the real one than the gap without.", "r²SCAN+rVV10 can choose the wrong magnetic order, or give one to a crystal that really has none."], "caution": "Some of these results are doubtful; see the notes after them.", "structure": {"cell": {"a": 4.11, "b": 15.735, "c": 10.737}, "sites": [["Cs", "4c", 0, 0.259, 0.25], ["Cu", "4c", 0, 0.5358, 0.25], ["U", "4a", 0, 0, 0], ["Se", "4c", 0, 0.9456, 0.25], ["Se", "8f", 0, 0.3808, 0.5603]], "relaxed_in": "r²SCAN+rVV10", "starting_structure": "a measured one from the Crystallography Open Database"}, "values": {"conductivity_W_per_m_K": null}, "ground_state": {"method": "r²SCAN+rVV10", "program": "dft", "energy_above_hull_meV_per_atom": 0, "magnetic_order": "ferromagnetic", "kind_of_order_is_decided_in_this_method": false}, "notes_on_the_results": {"notes": ["The conductivity isn't settled, since the fitted force constants miss the harmonic forces by 5.9%, where the limit is 5%. That is a failure of the fit, which in a magnet or a metal can come of the electrons changing their state as the atoms move.", "The solution itself came to 1.89 W/(m K), as a mean over directions. That and the figures below may be far off, and count as no values. The force constants were fitted to the forces in 118 randomly displaced supercells, with Born charges found by perturbation theory with PBEsol+U, on the crystal as relaxed in that, with a U of 4 eV on uranium.", "By direction, the solution came to 2.81 W/(m K) along a, 0.77 along b and 2.09 along c.", "The heat capacity is 1.39 MJ/(m³ K). In displacements as large as classical thermal motion's, the cubic forces are 24% of the harmonic ones. The strongest bonds set that figure, which says little of a loosely held atom. Over all the modes, most of which carry little heat, the phonons' widths are on average 2.1% of their frequencies. Four-phonon collisions make 8% of the scattering of those that carry the heat.", "Half of the heat is carried by phonons below 37 cm⁻¹, and nine tenths below 88, in a spectrum that reaches 216. Half is carried by free paths of over 22 nm, in modes that hold 2.1% of the heat capacity. Half is carried by phonons that are faster than 1.5 km/s, and half by those that live longer than 14 ps. These medians follow whichever modes still carry the heat, so more scattering can raise them. Those figures are of the mean over directions. In the worst one, half of the heat is carried by modes that hold 0.47% of the heat capacity, and the carriers' velocities have a median component that way of 0.89 km/s, and their lifetimes a median of 17 ps. In the best, those are 1.6%, 1.2 km/s and 14 ps.", "By frequency, in steps of 20 cm⁻¹ from zero, the shares of the heat are 17, 39, 23, 9, 4, 2 and 2%, with 4% above 140. By branch, counted from the lowest at each wavevector, the first 6 carry 16, 20, 24, 8, 8 and 1%, and the other 30 together 22%.", "These are the 8 modes with the largest shares of the heat on this mesh of 750 wavevectors, each with its number of equivalent wavevectors, its frequency, speed and lifetime, and their joint share: branch 3 at q = (1/15, 0, 0), ×2, 17 cm⁻¹, 3.2 km/s, 84 ps, 2.9%; branch 2 at q = (1/15, 0, 1/5), ×4, 19 cm⁻¹, 2.4 km/s, 71 ps, 2.4%; branch 3 at q = (0, 0, 1/5), ×2, 24 cm⁻¹, 3.5 km/s, 48 ps, 2.3%; branch 3 at q = (0, 1/5, 1/5), ×4, 25 cm⁻¹, 3.3 km/s, 26 ps, 1.7%; branch 3 at q = (1/15, 1/5, 1/5), ×8, 28 cm⁻¹, 3.0 km/s, 18 ps, 1.7%; branch 2 at q = (1/15, 1/5, 1/5), ×8, 21 cm⁻¹, 2.2 km/s, 32 ps, 1.7%; branch 3 at q = (1/15, 0, 1/5), ×4, 26 cm⁻¹, 3.2 km/s, 26 ps, 1.6%; branch 3 at q = (0, 1/5, 0), ×2, 11 cm⁻¹, 2.5 km/s, 86 ps, 1.2%. The modes nearest Γ also stand for the longer waves that the mesh misses, so their shares, and those of the lowest frequencies, depend on the mesh.", "It would be 9% higher without four-phonon scattering, 1% higher with one isotope of each element, and 2% lower by relaxation times, which treat every collision as resisting the flow. Tunnelling between modes gives 4% of it, or 0.08 W/(m K), which is left out of the shares of the heat above. Our own correction for the longest sound waves, which phono3py's mesh samples poorly, gives 9% of the conductivity. In grains of 100 nm, whose walls scatter every phonon, it is 1.43 W/(m K), or 76% as much. That includes 0.08 W/(m K) of tunnelling, which was calculated again with the walls' scattering added to the modes' widths. Of the heat in those grains, tunnelling aside, half is carried below 42 cm⁻¹ and nine tenths below 102, and the lowest three branches carry 52%. With tunnelling, the conductivity within such a grain is 2.15 W/(m K) along a, 0.56 along b and 1.58 along c. Tunnelling isn't calculated again for the mean values without four-phonon scattering and with one isotope of each element, but is held at 0.08 W/(m K).", "By the fitted force constants, the lowest optical mode at Γ is 40 cm⁻¹, with 42% of its kinetic energy on U, 32% on Cs and 25% on Se (18% on Se2); and the lowest mode of the waves that double the cell, at q = (0, 0, 1/2), is 23 cm⁻¹, moving the atoms mostly along b, with 36% of its kinetic energy on Se (24% on Se2 and 12% on Se1), 34% on U and 21% on Cs. Under 40 cm⁻¹ the fit can be off by tens of cm⁻¹, and can hide a weak instability. A mode can be low because its atoms are heavy, so these shares needn't show which atom is held most loosely.", "Its stability wasn't tested further by a spectrum from frozen waves.", "The remaining notes are on the crystal's structure and ground state.", "The magnetic order is undecided, since the lowest states are too close to rank with confidence."]}, "run_times": {"this_property": ["Drawing of randomly displaced supercells: 2 s on 4 vCPUs (AMD EPYC).", "r²SCAN+rVV10 single point, 122 runs (spin-polarised): from 3.4 min (36 atoms, 3×3×3 k-mesh) to 33 min (60 atoms, 54 k-points) on 16 vCPUs (AMD EPYC), summing to 29 h.", "PBEsol+U single point, 5 runs (12 atoms, spin-polarised): from 17 s (20 k-points, light settings) to 2.5 min (48 k-points) on 4 vCPUs (AMD EPYC), summing to 6.0 min.", "PBEsol+U single point (12 atoms, 48 k-points, spin-polarised): 1.7 min on 16 vCPUs (AMD EPYC).", "PBEsol+U search for the lowest filling of the orbitals, 2 runs (12 atoms, 10 k-points, spin-polarised, light settings): 16 s to 5.4 min each on 4 vCPUs (AMD EPYC).", "PBEsol+U relaxation (12 atoms, 48 k-points, spin-polarised, 7 steps): 2.4 min on 16 vCPUs (Intel Xeon).", "PBEsol+U single point with band energies (12 atoms, 120 k-points, bands at 50 k-points, spin-polarised): 28 s on 16 vCPUs (AMD EPYC).", "PBEsol+U single point with band energies (12 atoms, 120 k-points, bands at 15 k-points, spin-polarised): 73 s on 4 vCPUs (AMD EPYC).", "PBEsol+U DFPT permittivity and Born charges with their ground state (12 atoms, 81 k-points, 576-point k-mesh for the field's response in a reduced basis, spin-polarised): 7.7 min on 32 vCPUs (AMD EPYC).", "phono3py and FourPhonon, phonon Boltzmann transport with three-phonon scattering and randomly sampled four-phonon processes, after a fit of force constants to given forces (12 atoms, 750 three-phonon q-points): 4.4 min on 16 vCPUs (AMD EPYC).", "Together these used 467 vCPU-hours."]}}